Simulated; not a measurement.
{"formula": "Gd2GeO5", "space_group": "Pnma", "property": "surface energy and band edges", "of": {"face": "(1 0 0)", "termination": "Ge, with O at 0.43 Å, half a plane of O at 0.53 Å, half a plane of O at 0.87 Å and Gd at 1.89 Å beneath it as cut"}, "method": {"name": "r²SCAN on a slab, with HSE06 for the band edges that are marked so", "program": "dft", "known_error": "Magnets with a gap are untested, and on ten faces of other crystals ionisation energies were on average 0.8 eV too low in r²SCAN and 0.4 eV off in HSE06, and up to 1.7 and 1.1 too low."}, "notes": ["The slab was started in the crystal's magnetic order, and no other was tried at the face.", "The band edges are the crystal's own, and leave out the face's states in the gap.", "The moments are sizes, for each element's outermost atoms, however deep those lie. Each is within a sphere whose radius is about 0.4 of its atom's shortest bond, so a change in that bond at the face changes the value by that alone.", "The cut isn't flat, but goes round some atoms.", "The cut breaks 9.6 Gd–O (2.37 to 2.41 Å) and 4.8 Ge–O (1.74 Å) bonds per nm², for the two new faces together.", "The slab's atoms weren't shaken in DFT, so any distortion that orders the orbitals at the face may have been missed. In our tests with a U on six faces whose ions have a choice of orbitals, shaking lowered two surface energies, by 12 and 23%.", "The slab is bare and stoichiometric. A learned potential (PET-OMat, with Tb for Gd) chose its cut and starting positions, from which r²SCAN relaxed it, with its middle held. A reconstruction may have been missed.", "The remaining notes are on the crystal's structure and ground state.", "The gap in r²SCAN is typically 20 to 30% too narrow, by our tests.", "r²SCAN can choose the wrong magnetic order, or give one to a crystal that really has none."], "caution": "Some of these results are doubtful; see the notes after them.", "values": {"surface_energy_J_per_m2": 1.54, "ionisation_energy_eV": 6.16, "electron_affinity_eV": 2.21, "ionisation_energy_hse06_eV": 6.89, "electron_affinity_hse06_eV": 1.74, "gap_at_face_eV": 1.3, "filled_surface_states_above_valence_top_eV": 0.34, "empty_surface_states_below_conduction_bottom_eV": 2.31, "tensile_surface_stress_averaged_over_directions_N_per_m": 1.7, "outer_atoms_move_out_from_slab_middle_A": {"Ge": -0.07}, "moment_within_spheres_of_topmost_atoms_μB": {"Gd": 6.81}, "their_moment_within_spheres_in_the_crystal_μB": {"Gd": 6.87}}, "structure": {"cell": {"a": 10.435, "b": 3.758, "c": 11.086}, "sites": [["Gd", "4c", 0.1028, 0.25, 0.2181], ["Gd", "4c", 0.1368, 0.25, 0.5555], ["Ge", "4c", 0.1816, 0.25, 0.8754], ["O", "4c", 0.0186, 0.25, 0.841], ["O", "4c", 0.2232, 0.25, 0.033], ["O", "4c", 0.2652, 0.25, 0.7313], ["O", "4c", 0.268, 0.25, 0.3779], ["O", "4c", 0.4905, 0.25, 0.104]], "relaxed_in": "r²SCAN", "starting_structure": "a guess, made by putting other elements into another crystal's structure, and relaxing or resizing it with learned potentials", "slab": {"atoms": 64, "thickness_A": 20.9, "surface_cell": {"a": 3.76, "b": 11.09, "gamma": 90.0}}}, "ground_state": {"method": "r²SCAN", "program": "dft", "energy_above_hull_meV_per_atom": 7, "magnetic_order": "ferrimagnetic", "kind_of_order_is_decided_in_this_method": false}, "notes_on_the_results": {"notes": ["The face's states suggest that broken Ge–O bonds are left dangling, and a face that rebonds can have a far lower energy and other band edges.", "The remaining notes are on the crystal's structure and ground state.", "The crystal lies 7 meV per atom above another structure of this formula, one from the Materials Project in space group P2_1/c.", "The magnetic order is undecided, since the lowest states are too close to rank with confidence.", "The gap depends on the order: in r²SCAN and on the same k-points, another state, with opposed spins and no net moment, has a gap that is 0.06 eV wider."]}, "run_times": {"this_property": ["The learned potential PET-OMat, first guess at the structure, which DFT may not use (32 atoms): 9 s on 4 vCPUs (AMD EPYC).", "The learned potential PET-OMat, screening and relaxations of candidate slabs, 4 runs: from 1.9 min (at most 96 atoms, 1 face) to 8.2 min (at most 96 atoms, 9 faces) on 16 vCPUs, summing to 22 min.", "r²SCAN relaxation in a fixed cell, 6 runs (spin-polarised, cell with vacuum): from 47 s (32 atoms, 10 k-points, 6 steps) to 9.4 min (192 atoms, 4 k-points, 6 steps) on 16 vCPUs (AMD EPYC), summing to 23 min.", "r²SCAN single point, 14 runs (spin-polarised): from 27 s (32 atoms, 36 k-points) to 5.7 min (192 atoms, 4 k-points, cell with vacuum) on 16 vCPUs (AMD EPYC), summing to 23 min.", "r²SCAN single point, 2 runs (spin-polarised): 4.2 min (64 atoms, 288 k-points) and 15 min (128 atoms, 48 k-points, cell with vacuum) on 32 vCPUs.", "r²SCAN single point with band energies, 4 runs (spin-polarised): from 24 s (32 atoms, 24 k-points, bands at 1 k-point) to 20 min (192 atoms, 4 k-points, bands at 14 k-points, cell with vacuum) on 16 vCPUs (AMD EPYC), summing to 26 min.", "r²SCAN single point with band energies (32 atoms, 12 k-points, bands at 1 k-point, spin-polarised): 49 s on 4 vCPUs (AMD EPYC).", "HSE06 single point with band energies (32 atoms, 12 k-points, bands at 3 k-points, spin-polarised): 95 s on 16 vCPUs (AMD EPYC).", "HSE06 single point, 3 runs (spin-polarised, cell with vacuum): from 3.0 min (32 atoms, 8 k-points) to 7.8 min (128 atoms, 2 k-points) on 16 vCPUs (AMD EPYC), summing to 14 min.", "Together these used 39 vCPU-hours.", "These runs were for 4 cuts of its faces together."]}}